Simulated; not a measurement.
{"material": "amorphous P₀.₉La₀.₁O₂.₄ on GaN", "family": "amorphous insulators on GaN and silicon carbide", "design": {"channel": "GaN", "host": "P", "guest": "La", "share": 0.1, "nitrogen": 0}, "what": "one cell of amorphous P₀.₉La₀.₁O₂.₄", "formula": "La3O77P29", "method": "Quenched from the melt with the learned potential PET-MAD, which also gave the vibrations, and relaxed with its cell in r²SCAN (our DFT code). The gap with vibrations is from one snapshot, so its difference from the gap at rest is noisy. A gap is at Γ. It passes over one filled level for every 20 anions, and up to as many empty ones that are spread over fewer than ten atoms. The optical permittivity is from r²SCAN in VASP.", "check_against_measurements": {"summary": "Barriers for holes were compared with 18 photoemission values from three groups, mostly of simple oxides on GaN. A change of insulator within one group's values was 0.63 eV off, against 1.03 eV for predicting no change, but among the metal oxides alone it was hardly better than predicting no change. Barriers for electrons failed the same check (1.6 eV off, no better than no change), and oxynitrides, the interface's own dipole and the other properties are unchecked.", "properties": {"barrier for holes": {"bar": "missed, with an error in a change of 0.63 eV, where 0.5 was allowed and predicting no change gives 1.03", "least_change_taken_as_resolved": "0.65 eV"}}, "failed": {"barrier for electrons": "an error in a change of 1.63 eV, against a bar of 0.50 and 1.60 for predicting no change"}}, "known_limit": "Against 12 measured cases on GaN and SiC, ten of this method's conduction edges were within about 0.8 eV, as often high as low. MgO's was about 3 eV too low, and that of an oxide of Al and Ti 1.5 eV too high. So a change in the barrier for electrons between insulators was no better than predicting none.", "caveats": ["By our own rule, a cell is partly crystallised if its cations' strongest Bragg peak is over half a perfect crystal's. Glassy ones have 0.15 to 0.4 of it, and some lie between.", "The hybrid's gaps of these glasses can miss those of real films by about 2 eV either way. Silica's is 9.9 eV against a measured 8.9 (Afanas'ev and Stesmans, 2000), and MgO's barriers on GaN are 2.3 eV for holes and 0.1 for electrons, against a measured 1.2 and 2.8 (Supardan and colleagues, 2019)."], "quench_ps": 14.4, "partly_crystallised": false, "density_g_cm3": 2.557, "optical_permittivity_zz": 2.296, "gap_ev": {"r2scan": 4.772, "hse06": 5.932, "dielectric_dependent_pbe0": 8.715, "dielectric_dependent_pbe0_with_vibrations": 7.928}, "cations": {"La": {"anions_around": 8.0, "median_bond_angstrom": 2.482}, "P": {"anions_around": 4.0, "median_bond_angstrom": 1.564}}, "largest_force_left_ev_angstrom": 0.204, "structure_from_learned_potential": {"lattice_angstrom": [[12.383, 0.0, 0.0], [0.0, 12.383, 0.0], [0.0, 0.0, 12.383]], "sites_fractional": [["P", 0.9928, 0.3776, 0.3225], ["O", 0.2401, 0.3911, 0.5339], ["P", 0.8083, 0.4571, 0.4665], ["O", 0.8812, 0.4045, 0.3757], ["O", 0.8967, 0.8877, 0.3349], ["O", 0.7185, 0.7393, 0.6976], ["O", 0.3901, 0.9825, 0.2048], ["O", 0.168, 0.3795, 0.1687], ["O", 0.9796, 0.2009, 0.8564], ["P", 0.5934, 0.1721, 0.0122], ["O", 0.7887, 0.1101, 0.5098], ["O", 0.5124, 0.3245, 0.4089], ["O", 0.2759, 0.1856, 0.3406], ["O", 0.587, 0.0926, 0.5444], ["P", 0.1161, 0.4872, 0.1649], ["P", 0.663, 0.0629, 0.2131], ["O", 0.2062, 0.9344, 0.8702], ["O", 0.9442, 0.3835, 0.9469], ["P", 0.3972, 0.6753, 0.6604], ["P", 0.8399, 0.0068, 0.5773], ["O", 0.7578, 0.7587, 0.392], ["O", 0.7652, 0.8045, 0.2016], ["O", 0.4551, 0.5831, 0.2328], ["O", 0.8974, 0.5595, 0.7079], ["O", 0.183, 0.5848, 0.1864], ["O", 0.9176, 0.3633, 0.7477], ["O", 0.4132, 0.2666, 0.8984], ["P", 0.5905, 0.4087, 0.3912], ["O", 0.2656, 0.0806, 0.7385], ["O", 0.7429, 0.0248, 0.6639], ["O", 0.398, 0.1423, 0.4978], ["O", 0.3364, 0.6212, 0.5779], ["O", 0.2476, 0.8889, 0.0664], ["O", 0.7014, 0.385, 0.4493], ["P", 0.9181, 0.6267, 0.8292], ["P", 0.289, 0.9435, 0.278], ["P", 0.1384, 0.4385, 0.5011], ["O", 0.5565, 0.8616, 0.7245], ["O", 0.6375, 0.6614, 0.2706], ["O", 0.7858, 0.2823, 0.8767], ["O", 0.9459, 0.7605, 0.4914], ["P", 0.2899, 0.0221, 0.8364], ["O", 0.517, 0.4973, 0.8407], ["P", 0.2804, 0.1092, 0.4347], ["O", 0.6186, 0.2896, 0.0217], ["O", 0.3833, 0.6416, 0.781], ["O", 0.7952, 0.9071, 0.5087], ["O", 0.6934, 0.2311, 0.655], ["O", 0.1905, 0.0048, 0.2442], ["P", 0.4752, 0.6048, 0.8698], ["P", 0.6066, 0.7377, 0.7279], ["O", 0.5524, 0.5341, 0.4151], ["O", 0.2878, 0.2268, 0.0625], ["P", 0.1804, 0.8551, 0.972], ["P", 0.049, 0.4569, 0.9434], ["O", 0.1518, 0.4039, 0.9248], ["O", 0.1939, 0.1005, 0.5133], ["P", 0.8599, 0.8197, 0.4414], ["P", 0.3742, 0.1955, 0.9855], ["O", 0.6646, 0.1001, 0.0931], ["P", 0.7594, 0.6977, 0.2788], ["O", 0.0785, 0.3603, 0.4165], ["O", 0.0249, 0.5539, 0.8674], ["P", 0.5566, 0.5641, 0.2883], ["O", 0.4744, 0.1829, 0.6892], ["O", 0.725, 0.4443, 0.7203], ["O", 0.9881, 0.2768, 0.2603], ["O", 0.5261, 0.6796, 0.6439], ["P", 0.8469, 0.9005, 0.2194], ["P", 0.4863, 0.9166, 0.1464], ["O", 0.3286, 0.0793, 0.9397], ["O", 0.8616, 0.4136, 0.5709], ["La", 0.6046, 0.316, 0.8239], ["O", 0.0428, 0.0652, 0.0749], ["O", 0.603, 0.1302, 0.8997], ["O", 0.6174, 0.4504, 0.2678], ["P", 0.9049, 0.2912, 0.8614], ["P", 0.6966, 0.1282, 0.5984], ["O", 0.2829, 0.8234, 0.2811], ["La", 0.1559, 0.1819, 0.1839], ["P", 0.9786, 0.9748, 0.0278], ["P", 0.842, 0.4496, 0.6976], ["O", 0.5883, 0.9623, 0.2222], ["O", 0.958, 0.7334, 0.7992], ["O", 0.8417, 0.6202, 0.2508], ["O", 0.0763, 0.5354, 0.5238], ["P", 0.4673, 0.1143, 0.5941], ["O", 0.3711, 0.8061, 0.6634], ["O", 0.1992, 0.7393, 0.9469], ["P", 0.4396, 0.9013, 0.707], ["O", 0.4732, 0.1554, 0.0586], ["O", 0.7838, 0.0063, 0.2164], ["O", 0.4774, 0.7999, 0.1767], ["O", 0.9406, 0.8992, 0.1441], ["La", 0.317, 0.7077, 0.123], ["O", 0.8791, 0.9862, 0.9671], ["O", 0.3982, 0.942, 0.8144], ["O", 0.8262, 0.5976, 0.8986], ["O", 0.4325, 0.632, 0.9772], ["O", 0.5035, 0.9454, 0.0335], ["O", 0.655, 0.1436, 0.2973], ["O", 0.0406, 0.5083, 0.0645], ["O", 0.5683, 0.6959, 0.8403], ["O", 0.3238, 0.9913, 0.3934], ["O", 0.0556, 0.8804, 0.9849], ["O", 0.7832, 0.5708, 0.4604], ["O", 0.0235, 0.4831, 0.2625], ["O", 0.4382, 0.9872, 0.618], ["O", 0.9526, 0.0065, 0.604]]}, "structure_after_r2scan": {"lattice_angstrom": [[11.102, 0.047, -0.767], [0.047, 11.544, -0.834], [-0.767, -0.834, 13.018]], "sites_fractional": [["P", 0.0301, 0.4013, 0.3582], ["O", 0.3181, 0.4101, 0.5749], ["P", 0.8637, 0.5073, 0.5071], ["O", 0.9138, 0.4228, 0.4158], ["O", 0.952, 0.8834, 0.2978], ["O", 0.6796, 0.6612, 0.6531], ["O", 0.3696, 0.0021, 0.2053], ["O", 0.2103, 0.4133, 0.226], ["O", 0.9978, 0.1456, 0.8319], ["P", 0.5904, 0.212, 0.045], ["O", 0.8508, 0.0661, 0.5846], ["O", 0.5531, 0.3877, 0.4462], ["O", 0.3122, 0.2044, 0.3468], ["O", 0.6188, 0.0451, 0.575], ["P", 0.1123, 0.4946, 0.1945], ["P", 0.6791, 0.0918, 0.2377], ["O", 0.1875, 0.9321, 0.8451], ["O", 0.0472, 0.3557, 0.8975], ["P", 0.3184, 0.666, 0.6443], ["P", 0.9023, 0.9328, 0.5844], ["O", 0.8459, 0.7078, 0.3313], ["O", 0.7697, 0.808, 0.1792], ["O", 0.4418, 0.5636, 0.1722], ["O", 0.8652, 0.5184, 0.765], ["O", 0.1367, 0.6177, 0.1853], ["O", 0.9208, 0.3067, 0.725], ["O", 0.3929, 0.3021, 0.9068], ["P", 0.6068, 0.4744, 0.3974], ["O", 0.2294, 0.0881, 0.7307], ["O", 0.7835, 0.9062, 0.639], ["O", 0.4416, 0.1455, 0.5021], ["O", 0.2185, 0.6101, 0.5692], ["O", 0.2164, 0.9119, 0.0413], ["O", 0.7307, 0.5303, 0.45], ["P", 0.8237, 0.5814, 0.8782], ["P", 0.2707, 0.9503, 0.2686], ["P", 0.1931, 0.4485, 0.5591], ["O", 0.5372, 0.8356, 0.688], ["O", 0.6447, 0.6622, 0.2361], ["O", 0.8323, 0.295, 0.8919], ["O", 0.0637, 0.7585, 0.4246], ["P", 0.2667, 0.0326, 0.8219], ["O", 0.464, 0.4811, 0.8021], ["P", 0.3034, 0.1322, 0.4322], ["O", 0.6335, 0.3348, 0.0542], ["O", 0.3194, 0.6459, 0.758], ["O", 0.869, 0.8779, 0.4645], ["O", 0.7357, 0.1066, 0.7526], ["O", 0.1569, 0.0175, 0.2452], ["P", 0.4375, 0.6026, 0.8388], ["P", 0.5683, 0.6971, 0.6923], ["O", 0.5296, 0.5916, 0.3709], ["O", 0.2395, 0.2683, 0.035], ["P", 0.1427, 0.8718, 0.9393], ["P", 0.0542, 0.4678, 0.9769], ["O", 0.1729, 0.5253, 0.983], ["O", 0.21, 0.146, 0.5011], ["P", 0.9469, 0.8003, 0.3865], ["P", 0.3473, 0.2345, 0.9815], ["O", 0.6599, 0.1487, 0.1368], ["P", 0.7786, 0.68, 0.215], ["O", 0.1442, 0.4412, 0.435], ["O", 0.9437, 0.546, 0.9532], ["P", 0.548, 0.5677, 0.2494], ["O", 0.4987, 0.1788, 0.702], ["O", 0.6987, 0.3639, 0.6974], ["O", 0.0312, 0.2802, 0.3067], ["O", 0.4508, 0.6397, 0.6165], ["P", 0.8694, 0.9067, 0.1968], ["P", 0.4744, 0.9354, 0.1438], ["O", 0.3165, 0.0994, 0.9278], ["O", 0.8424, 0.4177, 0.5819], ["La", 0.612, 0.3228, 0.8545], ["O", 0.0143, 0.1005, 0.0692], ["O", 0.595, 0.146, 0.9399], ["O", 0.6209, 0.4511, 0.2721], ["P", 0.9427, 0.2607, 0.8418], ["P", 0.7431, 0.042, 0.6512], ["O", 0.2661, 0.8215, 0.2506], ["La", 0.1775, 0.2004, 0.1861], ["P", 0.9369, 0.002, 0.0133], ["P", 0.825, 0.4011, 0.6979], ["O", 0.5921, 0.9862, 0.2301], ["O", 0.8224, 0.7073, 0.8806], ["O", 0.8303, 0.5911, 0.1462], ["O", 0.0909, 0.4379, 0.6164], ["P", 0.493, 0.1036, 0.6033], ["O", 0.3111, 0.805, 0.6402], ["O", 0.1457, 0.7434, 0.9113], ["P", 0.4123, 0.8986, 0.6854], ["O", 0.4523, 0.2124, 0.0733], ["O", 0.8084, 0.0239, 0.2203], ["O", 0.4674, 0.8086, 0.1519], ["O", 0.9447, 0.9022, 0.1098], ["La", 0.2782, 0.6993, 0.081], ["O", 0.8086, 0.0097, 0.9789], ["O", 0.3932, 0.9506, 0.7946], ["O", 0.7176, 0.514, 0.8975], ["O", 0.4149, 0.6515, 0.9438], ["O", 0.4842, 0.9774, 0.0452], ["O", 0.6953, 0.1683, 0.3357], ["O", 0.0353, 0.4314, 0.088], ["O", 0.5407, 0.6859, 0.8039], ["O", 0.3237, 0.9953, 0.3865], ["O", 0.008, 0.9196, 0.9346], ["O", 0.9236, 0.6178, 0.5425], ["O", 0.0151, 0.4929, 0.2785], ["O", 0.4141, 0.9837, 0.6057], ["O", 0.022, 0.9086, 0.6315]]}, "run_times": ["r²SCAN and HSE06 on the channel's crystal in our DFT code (4 atoms): 11 s on 16 vCPUs (Intel Xeon).", "melt, quench and vibrations of the glass with PET-MAD, 6 runs (109 atoms): 1,582 to 3,627 s each on 4 vCPUs (AMD EPYC).", "r²SCAN relaxation of the glass in our DFT code, 6 runs (109 atoms): 420 to 854 s each on 16 vCPUs (AMD EPYC, Intel Xeon).", "levels of the glass in our DFT code, once with HSE06 and twice with dielectric-dependent PBE0, 6 runs (109 atoms): 390 to 1,161 s each on 16 vCPUs (Intel Xeon).", "melt and quench of the insulator on the channel with PET-MAD, 10 runs (286 atoms): 1,241 to 1,899 s each on 16 vCPUs (AMD EPYC).", "r²SCAN relaxation of the stack in our DFT code, 10 runs (376 atoms): 629 to 1,102 s each on 16 vCPUs (Intel Xeon)."]}